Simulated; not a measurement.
{"formula": "MgZr5In4", "space_group": "P4/mmm", "property": "electric field gradients and quadrupole couplings", "method": {"name": "r²SCAN", "program": "dft", "known_error": "In our tests on 74 crystals, none a known magnet or with a U, 83 quadrupole couplings lay typically 10% from the measured ones, but small ones can be far off, and in four salts with nearly degenerate d orbitals Fe's Mössbauer splittings were mostly 1.6 to 3 times too large."}, "notes": ["The gradients are for atoms at rest. Vzz is the tensor's principal value of largest size. A coupling is the size of eQVzz/h, for the isotope's tabulated quadrupole moment Q (Stone, IAEA, INDC(NDS)-0833, 2021). A site's number counts its element's sites in the structure's order.", "Spin–orbit coupling is left out, which can move the gradients at and beside In. In our tests it moved some heavy elements' by next to nothing, and Bi's in Bi₂Se₃ by over half."], "caution": "Some of these results are doubtful; see the notes after them.", "values": {"sites": {"Mg": {"Vzz_1e21_V_per_m2": -1.36, "asymmetry": 0.0, "isotope": "25Mg", "quadrupole_coupling_size_MHz": 6.54, "highest_NQR_line_MHz": 1.96}, "Zr1": {"Vzz_1e21_V_per_m2": 4.88, "asymmetry": 0.0, "isotope": "91Zr", "quadrupole_coupling_size_MHz": 20.8, "highest_NQR_line_MHz": 6.23}, "Zr2": {"Vzz_1e21_V_per_m2": 4.0, "asymmetry": 0.0, "isotope": "91Zr", "quadrupole_coupling_size_MHz": 17.0, "highest_NQR_line_MHz": 5.11}, "Zr3": {"Vzz_1e21_V_per_m2": 5.12, "asymmetry": 0.0, "isotope": "91Zr", "quadrupole_coupling_size_MHz": 21.8, "highest_NQR_line_MHz": 6.54}, "In1": {"Vzz_1e21_V_per_m2": -15.0, "asymmetry": 0.0, "Vzz_axis": "along c", "isotope": "115In", "quadrupole_coupling_size_MHz": 280, "highest_NQR_line_MHz": 46.7}, "In2": {"Vzz_1e21_V_per_m2": -15.5, "asymmetry": 0.0, "Vzz_axis": "along c", "isotope": "115In", "quadrupole_coupling_size_MHz": 288, "highest_NQR_line_MHz": 48.1}}}, "structure": {"cell": {"a": 3.136, "c": 22.447}, "sites": [["Mg", "1a", 0, 0, 0], ["Zr", "1d", 0.5, 0.5, 0.5], ["Zr", "2h", 0.5, 0.5, 0.1045], ["Zr", "2h", 0.5, 0.5, 0.3009], ["In", "2g", 0, 0, 0.2022], ["In", "2g", 0, 0, 0.4005]], "relaxed_in": "r²SCAN", "starting_structure": "a calculated one from the Alexandria database"}, "ground_state": {"method": "r²SCAN", "program": "dft", "energy_above_hull_meV_per_atom": 49, "magnetic_order": "ferromagnetic", "kind_of_order_is_decided_in_this_method": false}, "notes_on_the_results": {"notes": ["The run for the nuclei lost most of the crystal's weak moments, so its values aren't those of the magnetic state.", "By Löwdin's projections, In1's p orbital along the axis of Vzz holds 0.98 electrons, and the two across it 0.72 each on average; In2's p orbital along the axis of Vzz holds 0.96 electrons, and the two across it 0.72 each on average. These counts move charge from anions to cations, so they compare only between sites with like neighbours, and to about 0.03 electron. In our tests such counts followed large changes of a gradient, but not always those of about 10%.", "At Mg, Zr1, Zr2 and Zr3, a coarser mesh of k-points may change the gradient by up to a quarter, or by 0.04 × 10²¹ V/m² where it is small.", "The remaining notes are on the crystal's structure and ground state.", "The magnetic order is undecided, since the lowest states are too close to rank with confidence. DFT often gives a metal weak moments that the real one lacks, so this one's may not be real."]}, "run_times": {"this_property": ["r²SCAN single point with electric field gradients, 2 runs (10 atoms, spin-polarised): 77 s (784 k-points) and 3.3 min (1,800 k-points) on 16 vCPUs (AMD EPYC).", "r²SCAN single point (10 atoms, 484 k-points, spin-polarised): 29 s on 16 vCPUs (AMD EPYC).", "Together these used 81 vCPU-minutes."]}}